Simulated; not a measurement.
{"conductor": "Al (fcc)", "boundary": "Σ5 (110)/(7-10)[001] asymmetric tilt boundary", "disorientation_deg": 36.9, "series": ["The resistance of grain boundaries in Al (fcc): the misorientation of the (310) twin, on other planes through [001]", "The resistance of the Σ5 (110)/(7-10)[001] asymmetric tilt boundary in cubic conductors"], "method": "Landauer transmission at zero bias between two semi-infinite perfect crystals, from plane-wave PAW DFT in our DFT code, in r²SCAN, PBEsol and LAK (the meta-GGA of Lebeda, Aschebrock and Kümmel), all on one structure. The junction's potential comes from a slab of 185 atoms, with about 15 Å or more of each crystal, k-points that span 38 Å or more, a Gaussian smearing of 0.1 eV and no search for lower electronic states. Each crystal's potential comes from a bulk run of its own. The plane waves fade out smoothly around 300 eV in r²SCAN, 300 eV in PBEsol and 570 eV in LAK. The conductance per area, G, is averaged over the electrons' energies at 300 K, with the atoms at rest, and is summed over 445 inequivalent k-points in r²SCAN, which the program refined. With G₁ and G₂ the perfect crystals' ballistic conductances, the specific resistance is 1/G − (1/G₁ + 1/G₂)/2, a formula that takes the arriving electrons' directions to be randomised. 1 fΩ m² is 10⁻¹⁵ Ω m². In r²SCAN, PBEsol and LAK we left out the program's second self-consistent run, at 300 K and on refined k-points.", "structure_found_by": "The clean boundary is flat, ordered and at 0 K. 1,329 trials on interatomic potentials, ranked by the learned potential PET-MAD, proposed its forms. r²SCAN relaxed the best in a periodic bicrystal, whose boundaries are about 15 Å apart, and this is the lowest that ended soundly, or the simplest that ties with it. It was then set between two perfect crystals at r²SCAN's lattice, which were held at the offset of that bicrystal's grains, and r²SCAN relaxed the 22 Å between them again, in a slab with about 7 Å or more of each.", "tests": "On 15 ordered grain boundaries in 11 conductors, 25 Å of each crystal in the slab changed the resistance by at most 0.5%. Relaxing a region about 10 Å thicker around each of those boundaries changed its resistance by at most 2%. As a second code, SIESTA with TBtrans repeated 200 of our smaller ordered boundaries in PBEsol, on the same structures and by the same formula. Of those, 95 had a guest, and 183 were drawn at random. It gave no result on 2 more. Our DFT code's whole resistance differed from SIESTA's by a median 1.3%, and by at most 20%.", "lab_check": "This method missed its lab check. As a share of what measured polycrystals show for each boundary crossed, which is itself uncertain by up to twofold, the median resistance of clean coincidence boundaries was about 90% in Al, 20% in Cu and 20% in Ni. Against less certain measurements it was about 50% in Au and 80% in Mo. Aluminium's coherent twin resisted 9 times as much as in its one measurement, in each of two programs. Earlier studies by this method missed too, as real boundaries in bulk metals resisted more than the calculated ones.", "results": {"r²SCAN": {"specific_resistance_fOhm_m2": 0.446, "conductance_per_fOhm_m2": 0.8667, "perfect_crystal's_ballistic_conductance_per_fOhm_m2": {"lower grain": 1.37, "upper grain": 1.46}, "percent_of_channels_reflected": {"lower grain": 36.6, "upper grain": 40.7}, "percent_that_must_reflect_for_want_of_a_channel_at_the_same_wavevector_of_this_cell": {"lower grain": 5.0, "upper grain": 12.0}, "program's_estimate_of_the_k_sum's_error_in_the_conductance_percent": 0.7}, "PBEsol": {"specific_resistance_fOhm_m2": 0.396, "conductance_per_fOhm_m2": 0.9377, "perfect_crystal's_ballistic_conductance_per_fOhm_m2": {"lower grain": 1.45, "upper grain": 1.54}, "percent_of_channels_reflected": {"lower grain": 35.3, "upper grain": 38.9}, "percent_that_must_reflect_for_want_of_a_channel_at_the_same_wavevector_of_this_cell": {"lower grain": 6.0, "upper grain": 11.0}, "program's_estimate_of_the_k_sum's_error_in_the_conductance_percent": 0.6}, "LAK": {"specific_resistance_fOhm_m2": 0.459, "conductance_per_fOhm_m2": 0.8465, "perfect_crystal's_ballistic_conductance_per_fOhm_m2": {"lower grain": 1.34, "upper grain": 1.44}, "percent_of_channels_reflected": {"lower grain": 36.7, "upper grain": 41.0}, "percent_that_must_reflect_for_want_of_a_channel_at_the_same_wavevector_of_this_cell": {"lower grain": 5.0, "upper grain": 12.0}, "program's_estimate_of_the_k_sum's_error_in_the_conductance_percent": 0.6}}, "range_across_methods_as_percent_of_their_mean": 14.5, "resistivity_that_one_such_boundary_across_a_line_every_10_nm_would_add_uOhm_cm": {"r²SCAN": 4.46, "PBEsol": 3.96, "LAK": 4.59}, "copper_calculated_likewise": {"boundary": "Σ5 (110)/(7-10)[001] asymmetric tilt boundary", "specific_resistance_fOhm_m2": {"r²SCAN": 0.21, "PBEsol": 0.209, "LAK": 0.215}, "this_boundary's_over_that": {"r²SCAN": 2.1, "PBEsol": 1.9, "LAK": 2.1}}, "the_boundary": {"about": "In r²SCAN, for the clean boundary in the periodic bicrystal. A bond joins atoms within 3.41 Å. An atom is disturbed if its neighbours lie, as a root mean square, over a tenth of the shortest bond from their places in either grain.", "lattice_constants_A": [3.995, 3.995, 3.995], "energy_J_m2": 0.696, "excess_volume_A3_per_A2": 0.48, "repeat's_area_A2": 56.4, "the_boundary's_plane_is": "no mirror or glide plane", "disturbed_atoms_per_nm2": 28.4, "net_bonds_missing_per_nm2": 16.0, "shortest_distances_A": {"bicrystal": {"Al–Al": 2.54}, "bulk": {"Al–Al": 2.82}}}, "its_electrons": {"method": "r²SCAN", "percent_reflected_at_0.15_eV_below_the_Fermi_level_at_it_and_0.15_eV_above": [37, 39, 38]}, "structure": {"repeat_in_the_plane_A": [[3.9947, 0.0, 0.0], [0.0, 14.1232, 0.0]], "lower_crystal": {"fills_the_heights_below_A": 3.442, "vectors_A": [[0.0, -2.8246, 0.0], [3.9947, 0.0, 0.0], [-1.9973, 1.4123, 1.4123]], "atoms_A": [["Al", 0.0, 7.062, 6.973]]}, "atoms_between_A": [["Al", 0.0, 4.236, 4.158], ["Al", 0.0, 1.415, 4.158], ["Al", 0.0, 12.713, 4.16], ["Al", 0.0, 9.886, 4.156], ["Al", 0.0, 7.059, 4.155], ["Al", 1.997, 5.645, 5.563], ["Al", 1.997, 2.822, 5.566], ["Al", 1.997, 0.004, 5.563], ["Al", 1.997, 11.302, 5.561], ["Al", 1.997, 8.473, 5.555], ["Al", 0.0, 9.886, 6.957], ["Al", 0.0, 12.716, 6.968], ["Al", 0.0, 7.056, 6.964], ["Al", 0.0, 1.414, 6.976], ["Al", 0.0, 4.235, 6.975], ["Al", 1.997, 8.47, 8.354], ["Al", 1.997, 11.302, 8.365], ["Al", 1.997, 0.005, 8.382], ["Al", 1.997, 5.642, 8.389], ["Al", 1.997, 2.821, 8.391], ["Al", 0.0, 9.894, 9.766], ["Al", 0.0, 12.715, 9.776], ["Al", 0.0, 7.048, 9.791], ["Al", 0.0, 1.412, 9.808], ["Al", 0.0, 4.228, 9.813], ["Al", 1.997, 8.467, 11.132], ["Al", 1.997, 11.305, 11.199], ["Al", 1.997, 0.007, 11.222], ["Al", 1.997, 2.817, 11.22], ["Al", 1.997, 5.636, 11.235], ["Al", 0.0, 12.722, 12.576], ["Al", 0.0, 9.9, 12.595], ["Al", 0.0, 7.022, 12.628], ["Al", 0.0, 1.414, 12.692], ["Al", 0.0, 4.236, 12.689], ["Al", 1.997, 8.516, 13.837], ["Al", 1.997, 2.772, 14.027], ["Al", 1.997, 11.265, 14.064], ["Al", 1.997, 0.053, 14.119], ["Al", 1.997, 5.582, 14.155], ["Al", 0.0, 12.763, 15.257], ["Al", 0.0, 9.651, 15.556], ["Al", 0.0, 1.479, 15.943], ["Al", 1.997, 7.457, 16.153], ["Al", 0.0, 5.484, 16.164], ["Al", 1.997, 3.523, 16.51], ["Al", 1.997, 13.651, 16.959], ["Al", 0.0, 11.601, 17.531], ["Al", 1.997, 9.714, 17.668], ["Al", 0.0, 7.719, 17.97], ["Al", 1.997, 5.711, 18.253], ["Al", 0.0, 3.713, 18.397], ["Al", 1.997, 1.751, 18.589], ["Al", 0.0, 13.967, 18.974], ["Al", 1.997, 11.968, 19.368], ["Al", 0.0, 9.947, 19.704], ["Al", 1.997, 7.979, 19.941], ["Al", 0.0, 5.99, 20.191], ["Al", 1.997, 4.002, 20.434], ["Al", 0.0, 2.049, 20.655], ["Al", 1.997, 0.1, 20.988], ["Al", 0.0, 12.245, 21.312], ["Al", 1.997, 10.25, 21.628], ["Al", 0.0, 8.245, 21.907], ["Al", 1.997, 6.268, 22.167], ["Al", 0.0, 4.289, 22.425], ["Al", 1.997, 2.328, 22.692], ["Al", 0.0, 0.369, 22.982], ["Al", 1.997, 12.519, 23.278], ["Al", 0.0, 10.532, 23.576], ["Al", 1.997, 8.54, 23.862], ["Al", 0.0, 6.558, 24.131], ["Al", 1.997, 4.585, 24.409], ["Al", 0.0, 2.614, 24.679], ["Al", 1.997, 0.644, 24.962], ["Al", 0.0, 12.796, 25.246], ["Al", 1.997, 10.813, 25.529]], "upper_crystal": {"fills_the_heights_above_A": 25.673, "vectors_A": [[-3.9947, 0.0, 0.0], [0.0, -14.1232, 0.0], [1.9973, -1.9773, 0.2825]], "atoms_A": [["Al", 0.0, 4.303, 22.425]]}}, "run_times": ["r²SCAN relaxation between two leads, in our DFT code (127 atoms): 73 s on 32 vCPUs (AMD EPYC 9755).", "r²SCAN transmission in our DFT code (185 atoms): 83 s on one H100.", "PBEsol transmission in our DFT code (185 atoms): 77 s on one H100.", "LAK transmission in our DFT code (185 atoms): 132 s on one H100."]}